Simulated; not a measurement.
{"formula": "NaBe4SbO7", "space_group": "P6_3mc", "property": "refractive index and optical absorption", "method": {"name": "r²SCAN by independent particles, moved to HSE06's gap, without excitons, local fields, phonons or spin–orbit coupling", "program": "dft", "known_error": "In our tests on 54 crystals with direct gaps over 1.2 eV, it missed the refractive index measured below the gap by 3% on average, while Abbe numbers were about a quarter too high, and absorption near the edge was often only half the measured."}, "notes": ["If p, d or f levels of Sb form a band edge, spin–orbit coupling mixes them, which can brighten a weak or forbidden transition, though not one that parity forbids, and can shrink the spread between polarisations.", "The remaining notes are on the crystal's structure and ground state.", "The gap in r²SCAN is typically 20 to 30% too narrow, by our tests."], "values": {"refractive_index_at_long_wavelengths": 1.72, "electronic_permittivity": 2.97, "refractive_index_at_589_nm": 1.74, "birefringence_at_long_wavelengths": 0.001, "birefringence_at_589_nm": 0.001, "abbe_number": 69, "onset_of_direct_absorption_at_1_per_μm_eV": 6.24, "onset_above_band_gap_eV": 0.53, "onset_of_direct_absorption_at_10_per_μm_eV": 6.68, "direct_absorption_at_589_nm_per_μm": 0, "efficiency_of_an_ideal_solar_cell_0.5_μm_thick_by_direct_absorption_percent": 0.0}, "measured": ["The measured refractive index is 1.77, for visible light polarised along c (quoted by Fleischer et al., U.S. Geological Survey Bulletin 1627, 1984).", "The measured refractive index is 1.772, for visible light polarised in the basal plane (quoted by Fleischer et al., U.S. Geological Survey Bulletin 1627, 1984).", "An index that is measured with visible or near-infrared light lies above its long-wavelength limit, and the more so the nearer the light is to the gap.", "Measured: refractive index 1.7684 (swedenborgite, single crystal, at 687 nm, in the basal plane)."], "structure": {"cell": {"a": 5.434, "c": 8.86}, "sites": [["Na", "2b", "1/3", "2/3", 0], ["Be", "2a", 0, 0, 0.0646], ["Be", "6c", 0.1657, 0.8343, 0.3125], ["Sb", "2b", "1/3", "2/3", 0.6254], ["O", "2a", 0, 0, 0.2504], ["O", "6c", 0.1614, 0.8386, 0.4972], ["O", "6c", 0.4954, 0.5046, 0.2544]], "relaxed_in": "r²SCAN", "starting_structure": "a measured one from the Crystallography Open Database"}, "ground_state": {"method": "r²SCAN", "program": "dft", "energy_above_hull_meV_per_atom": 0, "magnetic_order": "none"}, "notes_on_the_results": {"notes": ["Every transition is moved up by 1.14 eV, which makes the least direct gap 5.71 eV, as in HSE06. That is also its band gap.", "The transition across r²SCAN's least direct gap, at Γ, is forbidden or nearly so: its Kane energy 2|p|²/m is under 0.01 eV. The first transition at that point whose mean Kane energy is 1 eV or more lies 0.74 eV higher.", "Direct absorption that is under 1 per μm, but can still matter in a thick piece, begins at the least direct gap of 5.71 eV.", "Some polarisation reaches 1 per μm at 6.21 eV, and at 6.45 eV all of them do, a spread of 0.24 eV. By axis, it is first reached at 6.21 eV across c and 6.45 eV along c.", "Up to 13 eV, the mean ε₂, smoothed, has peaks of 1.4 at 7.8 eV and 3.8 at 11.2 eV.", "The onsets share the error of HSE06's gap. In our tests on crystals other than halides to which it gave 4 to 6 eV, HSE06 missed 14 measured band gaps by 0.4 eV on average, nearly always too narrow, and 28 edges of absorption by as much, either way."]}, "run_times": {"this_property": ["HSE06 single point with band energies (26 atoms, 48 k-points, bands at 4 k-points): 38 s on 16 vCPUs (AMD EPYC).", "r²SCAN single point with independent-particle optics, 2 runs (26 atoms, 100 k-points): 22 s (1 k-point for the optics, 41 empty bands) and 6.5 min (59 empty bands) on 4 vCPUs (AMD EPYC).", "Together these used 38 vCPU-minutes."]}}